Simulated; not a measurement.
{"formula": "Ca3SbBO3", "space_group": "P6_3/mmc", "property": "large polarons", "method": {"name": "r²SCAN, by Fröhlich's model and Feynman's solution of it, from the band masses, the Born charges and the vibrations at Γ", "program": "dft", "known_error": "In our tests on six simple semiconductors and halides, the electrons' coupling lay within 20% of the value that follows from measurements in five (listed by Devreese, arXiv:cond-mat/0004497) and was half of it in CuCl (whose measured phonon we took from memory), and holes, edges of d or f bands and compounds of Pb, Bi or Po weren't tested."}, "notes": ["Spin–orbit coupling is left out. Where an edge is made of the levels of Sb, other than s levels, it can change that carrier's mass severalfold, and the other values change with the mass.", "Masses are in electron masses, at the polar phonons' energy from each band edge, and α is the Fröhlich coupling. The model leaves out short-range forces, which can trap a carrier whatever its α.", "The remaining notes are on the crystal's structure and ground state.", "The gap in r²SCAN is typically 20 to 30% too narrow, by our tests.", "With spin–orbit coupling a gap in r²SCAN is usually too narrow, so it needn't be nearer the real one than the gap without."], "structure": {"cell": {"a": 5.132, "c": 12.781}, "sites": [["Ca", "2b", 0, 0, 0.25], ["Ca", "4f", "1/3", "2/3", 0.6135], ["Sb", "2a", 0, 0, 0], ["B", "2c", "1/3", "2/3", 0.25], ["O", "6h", 0.4879, 0.9758, 0.25]], "relaxed_in": "r²SCAN", "starting_structure": "a calculated one, made by putting other elements into a structure from the Materials Project or the Crystallography Open Database and relaxing it with the learned potential PET-OMat"}, "values": {"electron_frohlich_coupling": 2.0, "electron_polaron_binding_meV": 86, "electron_polaron_mass_m_e": 1.1, "hole_frohlich_coupling": 2.45, "hole_polaron_binding_meV": 106, "hole_polaron_mass_m_e": 2.6, "mean_longitudinal_polar_phonon_meV": 42}, "ground_state": {"method": "r²SCAN", "program": "dft", "energy_above_hull_meV_per_atom": 0, "magnetic_order": "none"}, "notes_on_the_results": {"notes": ["ε∞ is 4.99 and ε₀ is 12.5, and 1/ε∞ − 1/ε₀, as a mean over directions, is 0.120. The longitudinal polar modes that screen most lie between 23 and 91 meV. One mean stands for them only roughly.", "Electrons, at M: the conductivity mass is 0.72, and α uses ⟨√m⟩² = 0.81. Summed over the polar modes, α is 2.00, and with a mean phonon of 42 meV the length √(ħ/2mω) is 10.6 Å. The polaron is bound by 86.2 meV, and its mass is 1.1. With the band's anisotropy, the coupling is taken to add to the polaron's mass as α = 2.29 would in a round band. By direction and band, the masses run from about 0.40 to 1.6 or more, so one mass stands for them only roughly.", "Holes, at Γ: the conductivity mass is 1.5, and α uses ⟨√m⟩² = 1.2, over 2 bands. Summed over the polar modes, α is 2.45, and with a mean phonon of 42 meV the length √(ħ/2mω) is 8.7 Å. The polaron is bound by 106 meV, and its mass is 2.6. The bands' mixing, which is left out, would make the polaron heavier. By direction and band, the masses run from about 0.29 to 2.4 or more, so one mass stands for them only roughly."]}, "run_times": {"this_property": ["r²SCAN DFPT Γ-point phonons, permittivity and Born charges with their ground state (16 atoms, 81 k-points, further k-points of its own for the field's response): 46 s on 16 vCPUs (AMD EPYC).", "r²SCAN single point with band energies (16 atoms, 50 k-points, bands at 49 k-points): 7 s on 16 vCPUs (AMD EPYC).", "r²SCAN single point with band energies (16 atoms, 50 k-points, bands at 42 k-points): 28 s on 4 vCPUs (AMD EPYC).", "Together these used 16 vCPU-minutes."]}}